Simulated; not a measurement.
{"formula": "LiCl", "space_group": "Fm-3m", "property": "the optical frequencies, with the atoms that move in each", "method": {"name": "lattice dynamics at Γ, starting from the crystal as relaxed in HSEsol", "program": "our DFT code", "run_in": "HSEsol", "as_run": ["Our DFT code calculated the vibrations at Γ by perturbation theory in HSEsol, for the relaxed crystal."], "in_general": "The harmonic frequencies at the zone centre of the primitive cell are calculated in the ground state's own method and magnetic order, for a metal or an insulator. They leave out the longitudinal shift, anharmonicity and the rest of the zone, so they can't show that a crystal is stable. Against 15 or more crystals' measurements, r²SCAN's and HSE06's highest frequency was typically 2 or 3% off, more if soft. Our DFT code gives the force constants, or VASP the forces on displaced atoms, from which our own scripts take them. The scripts impose the crystal's symmetry and the acoustic sum rule, and find the modes."}, "notes": ["Our DFT code calculated the vibrations at Γ by perturbation theory in HSEsol, for the relaxed crystal."], "values": {"lowest_optical_vibration_at_Γ_in_cm⁻¹": 204, "highest_vibration_at_Γ_without_the_longitudinal_shift_in_cm⁻¹": 204}, "structure": {"cell": {"a": 5.052}, "sites": [["Li", "4a", 0, 0, 0], ["Cl", "4b", 0.5, 0.5, 0.5]], "relaxed_in": "HSEsol", "starting_structure": "a measured one from the Crystallography Open Database"}, "notes_on_the_results": {"notes": ["Optical vibrations at Γ in cm⁻¹: 204 (×3). Its kinetic energy is 84% Li and 16% Cl. In a polar crystal these are the transverse frequencies.", "Each element's frequency in cm⁻¹, if one of its atoms moved in every primitive cell, all in step, with the other atoms held, as a root mean square over sites and directions: Li 187 and Cl 83. That leaves out the forces between an atom and its own copies, the nearest 3.6 Å away, so an atom that moved alone could be far faster. The root mean square of all the frequencies at Γ, with the three acoustic ones as zero, is 144 cm⁻¹."]}, "run_times": {"this_calculation": ["Our DFT code, HSEsol DFPT Γ-point phonons with their ground state (2 atoms, 7×7×7 k-mesh): 85 s on 16 vCPUs (Intel Xeon)."]}}